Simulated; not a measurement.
{"formula": "Y6ZnGe2S14", "space_group": "P3", "property": "Bader charges", "method": {"name": "r²SCAN, with Bader's analysis of the density", "program": "our DFT code", "known_error": "In our tests on over 100 crystals, our DFT code's and VASP's mean charges of an element differed by 0.01 e in the median, and by about 0.3 e at most, in perchlorates, where our DFT code's match a calculation with all the electrons."}, "notes": ["Sites are numbered by element in the order of the structure's list, and are given only where an element's atoms differ by 0.05 e or more.", "A Bader charge is not an oxidation state: in a salt it's usually smaller, and in an alloy it also counts how the atoms share the space.", "Our own script averages the atoms' charges, and gives any maximum of the density on a bond between two like atoms of a non-metal or metalloid to those atoms.", "The remaining notes are on the crystal's structure and ground state.", "The gap in r²SCAN is typically 20 to 30% too narrow, by our tests."], "structure": {"cell": {"a": 9.746, "c": 5.917}, "sites": [["Y", "3d", 0.1428, 0.3592, 0], ["Y", "3d", 0.3591, 0.2178, 0.5086], ["Zn", "1a", 0, 0, 0.2921], ["Ge", "1b", "1/3", "2/3", 0.4222], ["Ge", "1c", "2/3", "1/3", 0.9335], ["S", "1b", "1/3", "2/3", 0.7943], ["S", "1c", "2/3", "1/3", 0.3043], ["S", "3d", 0.1015, 0.251, 0.5592], ["S", "3d", 0.0963, 0.5727, 0.2647], ["S", "3d", 0.2483, 0.1457, 0.0785], ["S", "3d", 0.5227, 0.0965, 0.7744]], "relaxed_in": "r²SCAN", "starting_structure": "a calculated one from the Materials Project"}, "values": {"mean_charges_e": {"Y": 2.06, "Zn": 0.97, "Ge": 1.44, "S": -1.16}, "charges_of_unlike_sites_e": {"S1": -1.09, "S2": -1.08, "S3": -1.29, "S4": -1.06, "S5": -1.26, "S6": -1.07}, "mean_basin_volumes_Å3": {"Y": 14.5, "Zn": 10.9, "Ge": 11.8, "S": 26.1}}, "ground_state": {"method": "r²SCAN", "program": "our DFT code", "energy_above_hull_meV_per_atom": 11, "magnetic_order": "none"}, "run_times": {"this_property": ["Our DFT code, r²SCAN single point with Bader charges (23 atoms, 112 k-points): 25 s on 16 vCPUs (AMD EPYC)."]}}